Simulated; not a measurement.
{"title": "A matched pair for the selective deposition of Mo: MoO₂Cl₂, with SiMe₃(NMe₂) as the inhibitor, on oxidised W and on HfO₂", "precursor": "MoO₂Cl₂ [dichlorodioxomolybdenum]", "inhibitor": "SiMe₃(NMe₂) [(dimethylamino)trimethylsilane]", "co-reactant": "H₂ [hydrogen]", "series": ["Selective deposition: MoO₂Cl₂ [dichlorodioxomolybdenum], after SiMe₃(NMe₂) [(dimethylamino)trimethylsilane], on two surfaces. The first is each member in turn, and the second is amorphous HfO₂ with 6.7 OH per nm²", "Selective deposition: MoO₂Cl₂ [dichlorodioxomolybdenum], after each inhibitor, on two surfaces. The first is amorphous WO₃ with 4.1 OH per nm² (a model of tungsten's native oxide), and the second is amorphous HfO₂ with 6.7 OH per nm²"], "method": "Plane-wave PAW DFT, on periodic slabs. Learned potentials quenched any glass and proposed the poses and paths, and r²SCAN+rVV10 refined the lowest, so it gives the structures, bond lengths and charges. The other functionals' energies are single points on those structures, with hybrids only where the slab has a gap. A lower pose or path may exist, and only a few sorts of first reaction were searched. On a layer those were up to three sorts at what is left of the surface, and one attack on the inhibitor.", "known_errors": "Such calculations failed our test of whether they predict a measured selectivity. A kinetic rule, which we fixed beforehand, turned their energies into a call of growth on one surface, on the other, or with no selectivity. It was right for 22 of 50 published cases (44%), where always saying “no selectivity” is right for 25. Of the 25 selective cases it got 6 and had 3 backwards, and it called 9 of the other 25 selective. Where all the functionals agreed it was right for 19 of 38. On 24 further cases it got 11, as does that same guess. This tests the slabs, the energies and that rule together, and says nothing of any one energy's accuracy. The simpler comparisons of rates that are given here weren't tested themselves, and neither they nor the methods' agreement should be read as a forecast of whether or where a film grows. Each surface is one small, ideal patch, which is taken to stay as it is. A rate is that of the most reactive site that was found, however scarce, so a face with few such sites can seem as reactive as one with many. Steps, grain boundaries, dirt, later reactions, the precursor's decomposition in the gas and the growth of nuclei are left out, so a ratio of first steps' rates isn't a film's selectivity. This method's transition states missed our check against measurements: r²SCAN+rVV10 put 18 of 19, mostly of small molecules on silicon and metals, lower against the gas than experiments do, and was off by 0.38 eV on average (76% of their mean size, or 3.7 decades in a rate at 250 °C), and rev-vdW-DF2 by 0.30 eV (59%). A second check judged r²SCAN+rVV10's mean errors by pass marks that we fixed beforehand. Its measurements are mostly of small molecules, and its desorptions mostly of weakly bound ones, near 200 K. The 55 free-energy barriers to desorption from metals were 22% off, mostly too high, which passes, but is no better than guessing one value for all (rev-vdW-DF2 was 30% off, mostly too low, and misses). Without Au and Ag r²SCAN+rVV10's error is 32%, which would miss. The 31 on bare oxides and graphite were 18% off, which passes (rev-vdW-DF2 was 29% off, and misses). The 20 prefactors of desorption were 1.5 decades off, mostly too high, which only just passes, but is no better than guessing one value for all. The 16 free-energy barriers to a first reaction on metals were 26% off, mostly too low, which misses (rev-vdW-DF2 was 26% off, mostly too low, and misses). The 14 free-energy barriers to a layer's decomposition on metals were 51% off, mostly too high, which misses, and is no better than guessing one value for all (rev-vdW-DF2 was 50% off, and misses). The worst was four times too high, in a perfect layer that left its fragments no free site, and 3 more layers gave no value. The 10 chances that a precursor reacts at a collision were 4.2 decades off, too high in 8, which misses, and is no better than guessing one value for all (rev-vdW-DF2 was 4.0 decades off, too high in 8, and misses). About half of those references are our estimates from the dose that saturates a face, whereas the calculation is for its best site. The 12 chances that H₂ or CH₄ reacts at a collision with a metal were 1.6 decades off, too high in 12, which passes (rev-vdW-DF2 was 1.0 decades off, too high in 10, and passes). The 43 full layers' densities were 27% off, which misses. On metals the outcome was right for 42 of 43 molecules that react on heating, and 18 of 27 that leave whole, which misses. Another 5 of its slowest cases hadn't ended. No rate was checked for a precursor of Mo, Ru or Hf, on a native oxide, or for any precursor on a layer.", "definitions": "Energies are electronic ones, in eV, with no zero-point term. A binding energy, a top and a reaction energy count from the surface and the molecule apart, and are negative where they lie lower. A reaction's top is its highest saddle, or what stands in for one, and its products may lie higher still. Its barrier is that top above the whole molecule's bound state, as it's given. No barrier was searched between that state and the gas or a path's start, so the desorption barrier is taken as the binding's size. A reaction's values are those of the site where its path was followed, and its product may lie lower at another. A table of the fastest reaction's rates takes each method's own fastest at each temperature. But on a layer each reaction's way in from the gas was followed too, and gives the top where it's the harder step. A layer's loss counts from the intact layer, with any co-reactant apart. It's that of one of the better-held molecules, so a weaker one may go sooner, and the last ones later. A method that has no value for it is given r²SCAN+rVV10's in the fates. Those and the uptakes are a freshly dosed layer's, before any co-reactant. A star marks what is bound to the surface, and ·H a molecule or ligand that has taken up a hydrogen.", "rates": {"about": "Rates are by transition-state theory, from each named method's energies on r²SCAN+rVV10's structures, with a value for each temperature. The spread is the range of the methods' logarithms. rev-vdW-DF2 and optB88-vdW are close kin, so their agreement shows little. Gases are ideal, with their translation, rigid rotation, symmetry number and spin. Calculated vibrations are r²SCAN+rVV10's harmonic ones, of the whole molecule and of the surface's light atoms that it engages. A small imaginary one counts as real, and any under 50 cm⁻¹ is raised to that. Vibrations from the clean face are r²SCAN+rVV10's harmonic ones for the same sort of state without the inhibitor, so they leave out any entropy that crowding takes. Estimated vibrations come from a rule of ours, which turns a gas's rigid motions into soft vibrations and is fitted to calculated ones, so their prefactors are only typical ones. On 919 calculated states, most of them outside that fit, it misses the free energy's thermal part by 12% on average (about 13-fold in a rate at 280 °C), and by far more with bulky ligands, so it's shifted to match a like calculated state where there is one. Every site is taken to cover 0.2 nm², to match the calculated one, to ignore its neighbours and to trap each molecule that strikes it while it's empty. Desorption follows from that by detailed balance. “At once” marks a constant over kT/h, about 10¹³ s⁻¹, where this theory fails and no spread is given. A reaction's rate is how fast an unreacted site is converted for good, if that were its only reaction. A product can fall back until its by-product leaves, or until a further step uses it up, which is assumed to take a second. Only the time that a site spends unreacted is counted, so a rate can exceed that step's. A reaction with no barrier, whose product lies below the bound molecule, is taken straight from the gas, with no wait as that molecule, so its rate is an upper limit. A layer's group that leaves as a molecule counts as lost only once it's in the gas. The rate includes the wait for a molecule, so it can't exceed the collisions, and methods that all reach that limit may still differ on the barrier. Tunnelling, other conformers and a weakly bound molecule's free gliding are left out, so the spread isn't the whole error. These are single steps on an ideal face, and not rates of growth.", "celsius": [250, 400, 550], "pressures_Pa": {"precursor": 10, "inhibitor": 100, "co-reactant": 100}}, "surfaces": {"oxidised W": {"is": "amorphous WO₃ with 4.1 OH per nm² (a model of tungsten's native oxide)", "note": "This is one patch of 1.5 nm² of one glass, whose sites differ from each other and from other patches'. All of its W is W(VI), where a real native oxide has lower oxides and the metal beneath it, which can take or give electrons.", "slab's_band_edges_from_the_vacuum_eV": {"r²SCAN+rVV10": {"highest_filled": -8.19, "lowest_empty": -5.36}, "HSE06-D3(BJ)": {"highest_filled": -8.97, "lowest_empty": -5.14}}}, "HfO₂": {"is": "amorphous HfO₂ with 6.7 OH per nm²", "note": "This is one patch of 1.2 nm² of one glass, whose sites differ from each other and from other patches'.", "slab's_band_edges_from_the_vacuum_eV": {"r²SCAN+rVV10": {"highest_filled": -5.69, "lowest_empty": -1.4}, "HSE06-D3(BJ)": {"highest_filled": -6.39, "lowest_empty": -1.07}}}}, "precursor_on_the_clean_surfaces": {"oxidised W": {"doubts": ["Some of these results are doubtful; see the notes after them."], "whole_molecule": {"held_by": "1 bond between its Mo and the face's O and 2 hydrogen bonds between its Cl and the face's H", "shortest_distances_Å": {"its Mo to the face's O": 2.43, "its Cl to the face's H": 2.55}, "bader_charge_of_the_bound_molecule_e": 0.0, "binding_energy_eV": {"r²SCAN+rVV10": -0.76, "rev-vdW-DF2": -0.54, "optB88-vdW": -0.76, "HSE06-D3(BJ)": -0.87, "ωB97M-V": -0.83, "spread": "0.33 eV (43%)"}, "vibrations": "calculated", "desorption": {"log10_prefactor_per_second_at_400_C": 16.7, "log10_rate_constant_per_second": {"r²SCAN+rVV10": [10.7, 12.1, 12.9], "rev-vdW-DF2": [12.8, "at once", "at once"], "optB88-vdW": [10.7, 12.1, 12.9], "HSE06-D3(BJ)": [9.6, 11.2, 12.2], "ωB97M-V": [10.0, 11.6, 12.5], "spread": [3.2, null, null]}}}, "fastest_reaction_by_r²SCAN+rVV10_at_400_C": {"equation": "O–H* + MoO₂Cl₂ → O–MoO₂Cl* + HCl", "doubts": ["Some of these results are doubtful; see the notes after them."], "sort": "exchange of its Cl with the face's O–H", "lengths_at_its_top_Å": {"O–H, parting": 1.25, "O–H, forming": 1.17, "O–Mo, forming": 2.28}, "reaction_energy_with_the_by_product_in_the_gas_eV": {"r²SCAN+rVV10": 0.01, "rev-vdW-DF2": 0.1, "optB88-vdW": -0.04, "HSE06-D3(BJ)": -0.15, "ωB97M-V": -0.04, "spread": "0.25 eV"}, "the_same_with_the_product_settled_to_a_lower_form_which_the_rates_do_not_use_eV": {"r²SCAN+rVV10": -0.16, "rev-vdW-DF2": -0.02, "optB88-vdW": -0.15, "HSE06-D3(BJ)": -0.28, "ωB97M-V": -0.26, "spread": "0.26 eV (162%)"}, "desorption_barrier_of_the_by_product_eV": {"r²SCAN+rVV10": 0.44, "rev-vdW-DF2": 0.37, "optB88-vdW": 0.43, "HSE06-D3(BJ)": 0.39, "ωB97M-V": 0.36, "spread": "0.08 eV (18%)"}, "vibrations": "calculated", "log10_prefactor_per_second_at_400_C": 12.0, "notes_on_the_results": {"doubts": ["Its top is that of an earlier step, on the one way that DFT traced back from its path's start, and another way might be lower."]}}, "other_reactions": [{"equation": "O–H* + MoO₂Cl₂ → O–MoOCl₂(OH)*", "r²SCAN+rVV10": {"reaction_energy_eV": -0.85}, "notes_on_the_results": {"doubts": ["At 400 °C its product mostly falls back."]}}, {"equation": "MoO₂Cl₂ → MoO₂Cl* + Cl*", "doubts": ["Some of these results are doubtful; see the notes after them."], "r²SCAN+rVV10": {"reaction_energy_eV": -0.58}, "notes_on_the_results": {"doubts": ["At 400 °C its product mostly falls back.", "Its saddle is very loose, or another motion's."]}}], "notes_on_the_results": {"doubts": ["D3's coefficients for W switch near these structures, by a step of about 0.13 eV for each such atom, so HSE06-D3(BJ)'s values are less sure."]}}, "HfO₂": {"cell": "1.19 nm², 105 atoms before the gas, 1×1 k-points and 540 eV", "doubts": ["Some of these results are doubtful; see the notes after them."], "whole_molecule": {"held_by": "2 bonds between its Mo and the face's O, 1 bond between its O and the face's Hf, 1 hydrogen bond between its Cl and the face's H and 1 hydrogen bond between its O and the face's H", "shortest_distances_Å": {"its Mo to the face's O": 2.07, "its O to the face's Hf": 2.21, "its Cl to the face's H": 2.14}, "its_most_stretched_bond": "Mo–Cl, by 9%", "bader_charge_of_the_bound_molecule_e": -0.22, "binding_energy_eV": {"r²SCAN+rVV10": -1.92, "rev-vdW-DF2": -1.5, "optB88-vdW": -1.7, "HSE06-D3(BJ)": -1.88, "ωB97M-V": -1.86, "spread": "0.42 eV (22%)"}, "vibrations": "calculated", "desorption": {"log10_prefactor_per_second_at_400_C": 18.1, "log10_rate_constant_per_second": {"r²SCAN+rVV10": [0.8, 4.7, 7.1], "rev-vdW-DF2": [4.8, 7.8, 9.7], "optB88-vdW": [3.0, 6.4, 8.5], "HSE06-D3(BJ)": [1.3, 5.0, 7.4], "ωB97M-V": [1.4, 5.1, 7.5], "spread": [4.0, 3.1, 2.6]}}}, "fastest_reaction_by_r²SCAN+rVV10_at_400_C": {"equation": "O–H* + MoO₂Cl₂ → O–MoO₂Cl* + HCl", "doubts": ["Some of these results are doubtful; see the notes after them."], "sort": "exchange of its Cl with the face's O–H", "lengths_at_its_top_Å": {"O–H, parting": 1.37, "H–Cl, forming": 1.44, "Mo–O, forming": 1.89}, "reaction_energy_with_the_by_product_in_the_gas_eV": {"r²SCAN+rVV10": -1.02, "rev-vdW-DF2": -0.77, "optB88-vdW": -0.89, "HSE06-D3(BJ)": -1.1, "ωB97M-V": -1.01, "spread": "0.33 eV (32%)"}, "the_same_with_the_product_settled_to_a_lower_form_which_the_rates_do_not_use_eV": {"r²SCAN+rVV10": -1.22, "rev-vdW-DF2": -0.93, "optB88-vdW": -1.05, "HSE06-D3(BJ)": -1.31, "ωB97M-V": -1.21, "spread": "0.38 eV (31%)"}, "desorption_barrier_of_the_by_product_eV": {"r²SCAN+rVV10": 0.36, "rev-vdW-DF2": 0.33, "optB88-vdW": 0.36, "HSE06-D3(BJ)": 0.38, "ωB97M-V": 0.28, "spread": "0.10 eV (28%)"}, "vibrations": "calculated", "log10_prefactor_per_second_at_400_C": 12.4, "notes_on_the_results": {"doubts": ["An approximate top stands in for its transition state, so its rate is rough.", "Its top is a saddle that a separate search of ours found, and wasn't converged again here."]}}, "other_reactions": [{"equation": "MoO₂Cl₂ → MoO₂Cl* + Cl*", "doubts": ["Some of these results are doubtful; see the notes after them."], "r²SCAN+rVV10": {"reaction_energy_eV": -1.87}, "notes_on_the_results": {"doubts": ["At 400 °C its product mostly falls back.", "One of its bonds parts where no saddle was located, so its saddle is that of another stage.", "Its saddle is very loose, or another motion's."]}}, {"equation": "O–H* + MoO₂Cl₂ → O–MoOCl₂(OH)*", "doubts": ["Some of these results are doubtful; see the notes after them."], "r²SCAN+rVV10": {"reaction_energy_eV": -1.96}, "notes_on_the_results": {"doubts": ["At 400 °C its product mostly falls back.", "Its reaction energy is that of a lower form of the product, to which no way was calculated."]}}], "notes_on_the_results": {"doubts": ["D3's coefficients for Mo switch near these structures, by a step of about 0.09 eV for each such atom, so HSE06-D3(BJ)'s values are less sure."]}}}, "inhibitor_on_the_clean_surfaces": {"oxidised W": {"doubts": ["Some of these results are doubtful; see the notes after them."], "whole_molecule": {"held_by": "1 bond between its N and the face's W", "shortest_distances_Å": {"its N to the face's W": 2.44}, "its_most_stretched_bond": "Si–N, by 6%", "bader_charge_of_the_bound_molecule_e": 0.18, "binding_energy_eV": {"r²SCAN+rVV10": -0.9, "rev-vdW-DF2": -0.72, "optB88-vdW": -1.01, "HSE06-D3(BJ)": -0.64, "ωB97M-V": -0.9, "spread": "0.37 eV (41%)"}, "vibrations": "calculated", "desorption": {"log10_rate_constant_per_second": {"r²SCAN+rVV10": [12.4, "at once", "at once"], "rev-vdW-DF2": ["at once", "at once", "at once"], "optB88-vdW": [11.4, "at once", "at once"], "HSE06-D3(BJ)": ["at once", "at once", "at once"], "ωB97M-V": [12.4, "at once", "at once"]}}}, "fastest_reaction_by_r²SCAN+rVV10_at_400_C": {"equation": "O–H* + SiMe₃(NMe₂) → O–SiMe₃* + HNMe₂", "doubts": ["Some of these results are doubtful; see the notes after them."], "sort": "exchange of its NMe₂ with the face's O–H", "vibrations": "calculated and estimated", "notes_on_the_results": {"doubts": ["Its energy rises all the way to its products, with no transition state.", "Another proposed path, which might be lower, came to nothing in DFT."]}}, "other_reactions": [{"equation": "SiMe₃(NMe₂) → SiC₅H₁₅N(H)*, with what it took from the face in brackets", "r²SCAN+rVV10": {"reaction_energy_eV": -1.69}, "notes_on_the_results": {"doubts": ["No barrier was found.", "At 400 °C its product mostly falls back."]}}, {"equation": "SiMe₃(NMe₂) → SiMe₃* + NMe₂*", "doubts": ["Some of these results are doubtful; see the notes after them."], "r²SCAN+rVV10": {"reaction_energy_eV": -1.22}, "notes_on_the_results": {"doubts": ["At 400 °C its product mostly falls back.", "Its reaction energy is that of a lower form of the product, to which no way was calculated."]}}], "notes_on_the_results": {"doubts": ["D3's coefficients for W switch near these structures, by a step of about 0.13 eV for each such atom, so HSE06-D3(BJ)'s values are less sure."]}}, "HfO₂": {"cell": "1.19 nm², 105 atoms before the gas, 1×1 k-points and 540 eV", "whole_molecule": {"held_by": "1 bond between its N and the face's Hf", "shortest_distances_Å": {"its N to the face's Hf": 2.73}, "its_most_stretched_bond": "Si–N, by 4%", "bader_charge_of_the_bound_molecule_e": 0.02, "binding_energy_eV": {"r²SCAN+rVV10": -1.17, "rev-vdW-DF2": -0.89, "optB88-vdW": -1.18, "HSE06-D3(BJ)": -1.27, "ωB97M-V": -1.31, "spread": "0.42 eV (36%)"}, "vibrations": "calculated", "desorption": {"log10_prefactor_per_second_at_400_C": 19.1, "log10_rate_constant_per_second": {"r²SCAN+rVV10": [9.3, 11.5, 12.9], "rev-vdW-DF2": [12.1, "at once", "at once"], "optB88-vdW": [9.3, 11.5, 12.8], "HSE06-D3(BJ)": [8.4, 10.8, 12.3], "ωB97M-V": [8.0, 10.5, 12.0], "spread": [4.1, null, null]}}}, "fastest_reaction_by_r²SCAN+rVV10_at_400_C": {"equation": "O–H* + SiMe₃(NMe₂) → O–SiMe₃* + HNMe₂", "sort": "exchange of its NMe₂ with the face's O–H", "lengths_at_its_top_Å": {"O–H, parting": 1.67, "H–N, forming": 1.04, "Si–O, forming": 1.85}, "vibrations": "calculated", "log10_prefactor_per_second_at_400_C": 11.7}, "other_reactions": [{"equation": "SiMe₃(NMe₂) → SiMe₃* + NMe₂*, with further changes of bonds", "doubts": ["Some of these results are doubtful; see the notes after them."], "r²SCAN+rVV10": {"reaction_energy_eV": -1.41}, "notes_on_the_results": {"doubts": ["Bonds other than its own changed too, and the energies include that.", "Its reaction energy is that of a lower form of the product, to which no way was calculated."]}}]}}, "inhibitor_layers": {"oxidised W": {"form": "a layer of SiC₃H₉ from SiMe₃(NMe₂), held by Si–O bonds, in place of some of the face's H (SiMe₃(NMe₂) + H* → SiC₃H₉* + C₂H₇N)", "doubts": ["Some of these results are doubtful; see the notes after them."], "molecules_in_the_cell": 4, "molecules_per_nm2": 2.7, "height_Å": 3.4, "bonds_to_the_face": {"Si–O": {"for_each_molecule": 1.0, "mean_Å": 1.69}}, "share_of_the_face_hidden_from_above": 0.82, "widest_opening_from_above_Å": 2.3, "widest_opening_with_one_missing_Å": 5.0, "face's_protons_left_in_the_cell": {"O–H": 2}, "energy_of_adding_the_first_eV": {"r²SCAN+rVV10": -1.21, "rev-vdW-DF2": -1.14, "optB88-vdW": -1.3, "HSE06-D3(BJ)": -1.36, "ωB97M-V": -1.24, "spread": "0.22 eV (18%)"}, "loss_by_heat": {"equation": "C₃H₉OSi* + H* → C₃H₁₀OSi", "doubts": ["Some of these results are doubtful; see the notes after them."], "reaction_energy_with_the_by_product_in_the_gas_eV": {"r²SCAN+rVV10": 2.82, "rev-vdW-DF2": 2.44, "optB88-vdW": 2.75, "HSE06-D3(BJ)": 2.72, "ωB97M-V": 2.91, "spread": "0.47 eV (17%)"}, "vibrations": "calculated", "log10_rate_per_molecule_per_second": {"r²SCAN+rVV10": [-6.8, -1.0, 2.6], "rev-vdW-DF2": [-3.2, 1.8, 4.9], "optB88-vdW": [-6.2, -0.5, 3.0], "HSE06-D3(BJ)": [-5.9, -0.3, 3.2], "ωB97M-V": [-7.7, -1.7, 2.1], "spread": [4.5, 3.5, 2.8]}, "notes_on_the_results": {"doubts": ["Its energy rises all the way to its products, with no transition state.", "D3's coefficients for W switch near these structures, by a step of about 0.13 eV for each such atom, so HSE06-D3(BJ)'s values are less sure.", "The step C₃H₉OSi* + H* → C₃H₁₀OSi uses up a cell's 2 remaining acidic H, so by itself it can take at most 2 of its 4 molecules, and only thins the layer.", "The layer is crowded, in that its weakest molecule gains 0.7 eV less than a lone one in r²SCAN+rVV10. Any one molecule's loss can relieve that, so a fast loss may only thin the layer."]}}, "loss_by_H₂": {"equation": "C₃H₉Si* + H₂ → C₃H₁₀Si + H*", "doubts": ["Some of these results are doubtful; see the notes after them."], "reaction_energy_with_the_by_product_in_the_gas_eV": {"r²SCAN+rVV10": 1.56, "rev-vdW-DF2": 1.42, "optB88-vdW": 1.7, "HSE06-D3(BJ)": 1.56, "ωB97M-V": 1.66, "spread": "0.28 eV (18%)"}, "vibrations": "calculated", "log10_rate_per_molecule_per_second": {"r²SCAN+rVV10": [-18.2, -13.2, -10.0], "rev-vdW-DF2": [-17.3, -12.5, -9.5], "optB88-vdW": [-17.7, -12.8, -9.7], "HSE06-D3(BJ)": [-17.9, -13.0, -9.9], "ωB97M-V": [-18.1, -13.2, -10.0], "spread": [0.9, 0.7, 0.5]}, "notes_on_the_results": {"doubts": ["A stretch of its way has no located saddle, and a higher one may lie there.", "D3's coefficients for W switch near these structures, by a step of about 0.13 eV for each such atom, so HSE06-D3(BJ)'s values are less sure.", "The layer is crowded, in that its weakest molecule gains 0.7 eV less than a lone one in r²SCAN+rVV10. Any one molecule's loss can relieve that, so a fast loss may only thin the layer."]}}, "notes_on_the_results": {"doubts": ["Its first molecule's energy is -1.21 eV in r²SCAN+rVV10, where the separate calculation of its reactions on the clean face gave -0.72, at another site or in another pose or cell.", "D3's coefficients for W switch near these structures, by a step of about 0.13 eV for each such atom, so HSE06-D3(BJ)'s values are less sure."]}}, "HfO₂": {"height_Å": 3.5, "bonds_to_the_face": {"Si–O": {"for_each_molecule": 1.0, "mean_Å": 1.66}}, "share_of_the_face_hidden_from_above": 0.76, "widest_opening_from_above_Å": 3.5, "widest_opening_with_one_missing_Å": 5.1, "face's_protons_left_in_the_cell": {"O–H": 5}, "energy_of_adding_the_first_eV": {"r²SCAN+rVV10": -1.02, "rev-vdW-DF2": -0.89, "optB88-vdW": -1.01, "HSE06-D3(BJ)": -1.08, "ωB97M-V": -1.03, "spread": "0.19 eV (19%)"}, "loss_by_heat": {"equation": "C₃H₉OSi* + H* → C₃H₁₀OSi", "note": "In r²SCAN+rVV10 its top is crossed far faster than this, and the rate is set by the escape of what leaves.", "reaction_energy_with_the_by_product_adsorbed_eV": {"r²SCAN+rVV10": 0.79, "rev-vdW-DF2": 0.72, "optB88-vdW": 0.72, "HSE06-D3(BJ)": 0.78, "ωB97M-V": 0.82, "spread": "0.10 eV (13%)"}, "reaction_energy_with_the_by_product_in_the_gas_eV": {"r²SCAN+rVV10": 2.28, "rev-vdW-DF2": 2.02, "optB88-vdW": 2.25, "HSE06-D3(BJ)": 2.31, "ωB97M-V": 2.36, "spread": "0.34 eV (15%)"}, "vibrations": "calculated", "log10_rate_per_molecule_per_second": {"r²SCAN+rVV10": [-2.8, 1.8, 4.7], "rev-vdW-DF2": [-0.3, 3.8, 6.3], "optB88-vdW": [2.0, 4.9], "HSE06-D3(BJ)": [-3.1, 1.6, 4.5], "ωB97M-V": [-3.6, 1.2]}}, "loss_by_H₂": {"equation": "C₃H₉OSi* + H₂ → C₃H₁₀OSi + H*", "reaction_energy_with_the_by_product_in_the_gas_eV": {"r²SCAN+rVV10": 2.01, "rev-vdW-DF2": 1.93, "optB88-vdW": 2.15, "HSE06-D3(BJ)": 1.98, "ωB97M-V": 1.98, "spread": "0.22 eV (11%)"}, "vibrations": "calculated", "log10_rate_per_molecule_per_second": {"r²SCAN+rVV10": [-12.2, -8.9, -6.7], "rev-vdW-DF2": [-12.3, -8.9, -6.8], "optB88-vdW": [-12.9, -9.3, -7.1], "HSE06-D3(BJ)": [-12.2, -8.8, -6.7], "ωB97M-V": [-13.1, -9.6, -7.3], "spread": [0.9, 0.8, 0.6]}}}}, "precursor_on_a_full_layer": {"oxidised W": {"note": "These take the layer as given, though r²SCAN+rVV10 doesn't show it to stay at 550 °C.", "doubts": ["Some of these results are doubtful; see the notes after them."], "not_searched": ["The clean face's reaction MoO₂Cl₂ → MoO₂Cl* + Cl* wasn't searched here.", "The clean face's reaction O–H* + MoO₂Cl₂ → O–MoOCl₂(OH)* wasn't searched here."], "whole_molecule": {"held_by": "no bond or hydrogen bond, going by distances", "shortest_distances_Å": {"its Mo to an inhibitor's H": 3.17}, "height_of_its_Mo_above_the_undisturbed_layer's_highest_heavy_atom_Å": 0.6, "bader_charge_of_the_bound_molecule_e": -0.01, "binding_energy_eV": {"r²SCAN+rVV10": -0.43, "rev-vdW-DF2": -0.34, "optB88-vdW": -0.53, "HSE06-D3(BJ)": -0.56, "ωB97M-V": -0.45, "spread": "0.22 eV (51%)"}, "vibrations": "estimated", "desorption": {"log10_rate_constant_per_second": {"r²SCAN+rVV10": ["at once", "at once", "at once"], "rev-vdW-DF2": ["at once", "at once", "at once"], "optB88-vdW": [12.7, "at once", "at once"], "HSE06-D3(BJ)": [12.4, "at once", "at once"], "ωB97M-V": ["at once", "at once", "at once"]}}}, "other_reactions": [{"equation": "O–[C₃H₉Si]* + MoO₂Cl₂ → O–MoOCl₂(O[C₃H₉Si])*, where the inhibitor's group is in square brackets", "notes_on_the_results": {"doubts": ["At 400 °C its product mostly falls back."]}}], "notes_on_the_results": {"doubts": ["D3's coefficients for W switch near these structures, by a step of about 0.13 eV for each such atom, so HSE06-D3(BJ)'s values are less sure."]}}, "HfO₂": {"note": "These take the layer as given, though r²SCAN+rVV10 doesn't show it to stay at 400 or 550 °C.", "cell": "1.19 nm², with 141 atoms in the slab and its layer, 1×1 k-points and a cutoff of 540 eV", "not_searched": ["The clean face's reaction O–H* + MoO₂Cl₂ → O–MoOCl₂(OH)* wasn't searched here."], "whole_molecule": {"held_by": "bonding of its Mo to the face's O and hydrogen bonding of its O to the face's H", "shortest_distances_Å": {"its O to the face's H": 1.75, "its Mo to the face's O": 2.07}, "height_of_its_Mo_above_the_undisturbed_layer's_highest_heavy_atom_Å": -3.2, "bader_charge_of_the_bound_molecule_e": -0.25, "binding_energy_eV": {"r²SCAN+rVV10": -1.19, "rev-vdW-DF2": -0.83, "optB88-vdW": -1.09, "HSE06-D3(BJ)": -1.43, "spread": "0.60 eV (50%)"}, "vibrations": "estimated", "desorption": {"log10_prefactor_per_second_at_400_C": 17.8, "log10_rate_constant_per_second": {"r²SCAN+rVV10": [6.8, 9.2, 10.8], "rev-vdW-DF2": [10.3, 12.0, 13.0], "optB88-vdW": [7.7, 10.0, 11.4], "HSE06-D3(BJ)": [4.5, 7.5, 9.4], "spread": [5.8, 4.5, 3.6]}}}, "fastest_reaction_by_r²SCAN+rVV10_at_400_C": {"equation": "O–H* + MoO₂Cl₂ → O–MoO₂Cl* + HCl", "doubts": ["Some of these results are doubtful; see the notes after them."], "sort": "exchange of its Cl with the face's O–H", "lengths_at_its_top_Å": {"O–H, parting": 2.22, "H–Cl, forming": 1.3, "Mo–O, forming": 1.89}, "reaction_energy_with_the_by_product_in_the_gas_eV": {"r²SCAN+rVV10": -0.33, "rev-vdW-DF2": -0.16, "optB88-vdW": -0.36, "HSE06-D3(BJ)": -0.64, "spread": "0.48 eV (145%)"}, "vibrations": "calculated and from the clean face and estimated", "log10_prefactor_per_second_at_400_C": 13.2, "notes_on_the_results": {"doubts": ["Its saddle wasn't followed down to the reactants and the products.", "In the learned potential its products didn't keep the equation's bonds while they lay together on the surface, so only their energy apart is given.", "Other bonds changed too, or an inhibitor was pushed up, and the energies include that."]}}, "other_reactions": [{"equation": "MoO₂Cl₂ → MoO₂Cl* + Cl*", "doubts": ["Some of these results are doubtful; see the notes after them."], "notes_on_the_results": {"doubts": ["At 400 °C its product mostly falls back.", "Other bonds changed too, or an inhibitor was pushed up, and the energies include that."]}}, {"equation": "O–[C₃H₉Si]* + MoO₂Cl₂ → O–MoOCl₂(O[C₃H₉Si])*, where the inhibitor's group is in square brackets", "doubts": ["Some of these results are doubtful; see the notes after them."], "notes_on_the_results": {"doubts": ["At 400 °C its product mostly falls back.", "Its saddle wasn't followed down to the reactants and the products."]}}]}}, "precursor_on_a_layer_with_one_molecule_missing": {"oxidised W": {"note": "These take the layer as given, though r²SCAN+rVV10 doesn't show it to stay at 550 °C.", "doubts": ["Some of these results are doubtful; see the notes after them."], "not_searched": ["The clean face's reaction MoO₂Cl₂ → MoO₂Cl* + Cl* wasn't searched here.", "The clean face's reaction O–H* + MoO₂Cl₂ → O–MoOCl₂(OH)* wasn't searched here."], "whole_molecule": {"held_by": "bonding of its Mo to the face's O", "shortest_distances_Å": {"its Mo to the face's O": 2.4}, "height_of_its_Mo_above_the_undisturbed_layer's_highest_heavy_atom_Å": 0.1, "bader_charge_of_the_bound_molecule_e": -0.03, "binding_energy_eV": {"r²SCAN+rVV10": -0.75, "rev-vdW-DF2": -0.6, "optB88-vdW": -0.82, "HSE06-D3(BJ)": -0.89, "ωB97M-V": -0.81, "spread": "0.29 eV (39%)"}, "vibrations": "estimated", "desorption": {"log10_prefactor_per_second_at_400_C": 18.0, "log10_rate_constant_per_second": {"r²SCAN+rVV10": [10.9, 12.5, "at once"], "rev-vdW-DF2": [12.4, "at once", "at once"], "optB88-vdW": [10.2, 12.0, 13.1], "HSE06-D3(BJ)": [9.6, 11.5, 12.7], "ωB97M-V": [10.3, 12.1, 13.1], "spread": [2.8, null, null]}}}, "fastest_reaction_by_r²SCAN+rVV10_at_400_C": {"equation": "O–H* + MoO₂Cl₂ → O–MoO₂Cl* + HCl", "sort": "exchange of its Cl with the face's O–H", "lengths_at_its_top_Å": {"O–H, parting": 1.31, "H–Cl, forming": 1.44, "Mo–O, forming": 1.91}, "reaction_energy_with_the_by_product_in_the_gas_eV": {"r²SCAN+rVV10": 0.64, "rev-vdW-DF2": 0.74, "optB88-vdW": 0.55, "HSE06-D3(BJ)": 0.6, "ωB97M-V": 0.69, "spread": "0.19 eV (30%)"}, "desorption_barrier_of_the_by_product_eV": {"r²SCAN+rVV10": 0.33, "rev-vdW-DF2": 0.3, "optB88-vdW": 0.36, "HSE06-D3(BJ)": 0.34, "ωB97M-V": 0.29, "spread": "0.07 eV (21%)"}, "vibrations": "calculated and from the clean face and estimated", "log10_prefactor_per_second_at_400_C": 13.2}, "other_reactions": [{"equation": "O–[C₃H₉Si]* + MoO₂Cl₂ → O–MoOCl₂(O[C₃H₉Si])*, where the inhibitor's group is in square brackets", "r²SCAN+rVV10": {"reaction_energy_eV": -0.81}, "notes_on_the_results": {"doubts": ["At 400 °C its product mostly falls back."]}}], "notes_on_the_results": {"doubts": ["D3's coefficients for W switch near these structures, by a step of about 0.13 eV for each such atom, so HSE06-D3(BJ)'s values are less sure."]}}, "HfO₂": {"note": "These take the layer as given, though r²SCAN+rVV10 doesn't show it to stay at 400 or 550 °C.", "cell": "1.19 nm², with 129 atoms in the slab and its layer, 1×1 k-points and a cutoff of 540 eV", "doubts": ["Some of these results are doubtful; see the notes after them."], "not_searched": ["The clean face's reaction O–H* + MoO₂Cl₂ → O–MoOCl₂(OH)* wasn't searched here."], "whole_molecule": {"held_by": "bonding of its Mo to the face's O, bonding of its O to the face's Hf and hydrogen bonding of its Cl to the face's H", "shortest_distances_Å": {"its Mo to the face's O": 2.08, "its O to the face's Hf": 2.37}, "height_of_its_Mo_above_the_undisturbed_layer's_highest_heavy_atom_Å": -3.4, "bader_charge_of_the_bound_molecule_e": -0.22, "binding_energy_eV": {"r²SCAN+rVV10": -1.61, "rev-vdW-DF2": -1.21, "optB88-vdW": -1.47, "HSE06-D3(BJ)": -1.74, "spread": "0.53 eV (33%)"}, "vibrations": "estimated", "desorption": {"log10_prefactor_per_second_at_400_C": 18.7, "log10_rate_constant_per_second": {"r²SCAN+rVV10": [3.4, 6.8, 9.0], "rev-vdW-DF2": [7.2, 9.8, 11.4], "optB88-vdW": [4.7, 7.8, 9.8], "HSE06-D3(BJ)": [2.1, 5.8, 8.1], "spread": [5.1, 4.0, 3.3]}}}, "fastest_reaction_by_r²SCAN+rVV10_at_400_C": {"equation": "O–H* + MoO₂Cl₂ → O–MoO₂Cl* + HCl", "sort": "exchange of its Cl with the face's O–H", "lengths_at_its_top_Å": {"O–H, parting": 1.11, "H–Cl, forming": 1.7, "Mo–O, forming": 1.92}, "reaction_energy_with_the_by_product_in_the_gas_eV": {"r²SCAN+rVV10": -0.74, "rev-vdW-DF2": -0.57, "optB88-vdW": -0.72, "HSE06-D3(BJ)": -0.94, "spread": "0.37 eV (50%)"}, "desorption_barrier_of_the_by_product_eV": {"r²SCAN+rVV10": 0.41, "rev-vdW-DF2": 0.37, "optB88-vdW": 0.47, "HSE06-D3(BJ)": 0.44, "spread": "0.10 eV (24%)"}, "vibrations": "calculated and from the clean face and estimated", "log10_prefactor_per_second_at_400_C": 13.2}, "other_reactions": [{"equation": "MoO₂Cl₂ → MoO₂Cl* + Cl*", "doubts": ["Some of these results are doubtful; see the notes after them."], "notes_on_the_results": {"doubts": ["Its top is a constrained structure, and no saddle.", "At 400 °C its product mostly falls back.", "No top was located before its product, and none is given. A constrained structure beyond that product stands in for one in its rates, which would be about the same without it.", "Other bonds changed too, or an inhibitor was pushed up, and the energies include that."]}}, {"equation": "O–[C₃H₉Si]* + MoO₂Cl₂ → O–MoOCl₂(O[C₃H₉Si])*, where the inhibitor's group is in square brackets", "r²SCAN+rVV10": {"reaction_energy_eV": -1.46}}], "notes_on_the_results": {"doubts": ["D3's coefficients for Mo switch near these structures, by a step of about 0.12 eV for each such atom, so HSE06-D3(BJ)'s values are less sure."]}}}, "comparison": {"about": "These are calculated steps on ideal slabs, and no forecast of whether or where a film grows, even where the methods agree. A rule that we built on such steps called 22 of 50 published cases of selective deposition rightly (44%), where always saying “no selectivity” gets 25. What follows comes from the same states as the rates above. The precursor's uptake is how often an empty site gains it for at least a second. Where the bound molecule stays that long, every collision is assumed to count, less any that a calculated saddle before that state turns back. Otherwise it's the collisions times the chance of its likeliest reaction that leaves its central atom there. It has a range where a product can fall back or carry that atom off, or where the whole molecule, if it ignored its neighbours, would fill most sites but leaves within a second, as the further step that uses that state up takes a second or no time. Where r²SCAN+rVV10 has a by-product leave within that second, its calculated exit is the further step, and gives no range. By our own criterion the inhibitor stays where a lone molecule takes the layer's form within 100 s at 100 Pa, and then can't return to the gas within a second. A form that loses an H to a metal, or an acidic one to a bare metallic nitride's N or a metal's adsorbed O (whose hop to the metal is assumed), stays instead unless it's over 0.2 eV uphill in free energy, with that H adsorbed or gone as H₂ at 0.1 Pa, and always where we lack the H's energy. The layer is then taken to be complete, unless heat removes one of its molecules, or takes one over the top of a scission on a metal (other than a β hydrogen's), within a second, which may only thin it, and the precursor then has no rate. Nor has it where a form that wouldn't last crosses such a top, or loses one of two fragments other than H, sooner than it returns to the gas. Otherwise, where no form stays the surface is taken to be clean, though a few molecules may still break there, and where only another form does, whose layer wasn't calculated, the precursor has no rate. A layer is full by our own cut-off on what a further molecule gains, and a missing molecule's site is as it was before the inhibitor came. Further bonds, cross-links and reactions of a molecule's leftover ligands are left out, and only a few sorts of loss were searched. A form that has given off a by-product is assumed not to return, though on a hydroxylated oxide it might, by taking a neighbouring OH's proton.", "the_inhibitor's_fate": {"oxidised W": {"r²SCAN+rVV10": ["stays", "stays", "is thinned by heat"], "rev-vdW-DF2": ["stays", "is thinned by heat", "is thinned by heat"], "optB88-vdW": ["stays", "stays", "is thinned by heat"], "HSE06-D3(BJ)": ["stays", "stays", "is thinned by heat"], "ωB97M-V": ["stays", "stays", "is thinned by heat"]}, "HfO₂": {"r²SCAN+rVV10": ["stays", "thins or decomposes", "thins or decomposes"], "rev-vdW-DF2": ["stays", "thins or decomposes", "thins or decomposes"], "optB88-vdW": ["stays", "thins or decomposes", "thins or decomposes"], "HSE06-D3(BJ)": ["stays", "thins or decomposes", "thins or decomposes"], "ωB97M-V": ["stays", "thins or decomposes", "thins or decomposes"]}}, "log10_of_the_precursor's_uptake_on_oxidised W_over_that_on_HfO₂": {"without the inhibitor": {"r²SCAN+rVV10": ["-2.3 to -0.5", "-2.8 to -1.4", "-3.1 to -1.9"], "rev-vdW-DF2": ["-4.0 to -1.7", "-4.2 to -2.3", "-4.1 to -2.6"], "optB88-vdW": ["-2.4 to -0.6", "-2.9 to -1.4", "-3.2 to -1.9"], "HSE06-D3(BJ)": ["-1.9 to -0.1", "-2.6 to -0.7", "-2.9 to -1.3"], "ωB97M-V": ["-3.1 to -1.9", -3.4, -3.6], "spread": [2.1, 2.7, 2.3]}}, "at_400_C": {"the inhibitor": "By r²SCAN+rVV10, on oxidised W the inhibitor stays, and on HfO₂ it thins or decomposes. On oxidised W heat removes a better-held molecule of the layer in about 10^1 s (C₃H₉OSi* + H* → C₃H₁₀OSi, +2.8 eV), but that uses up the acidic H, and so only thins it. What that leaves can differ from the calculated gap. On HfO₂ heat removes a better-held molecule of the layer in about 10^-2 s (C₃H₉OSi* + H* → C₃H₁₀OSi, +2.3 eV). What that leaves can differ from the calculated gap. By rev-vdW-DF2, on oxidised W it is thinned by heat.", "without the inhibitor": "By r²SCAN+rVV10, on oxidised W the precursor is taken up by reacting (O–H* + MoO₂Cl₂ → O–MoO₂Cl* + HCl), at about 10^1 s⁻¹, or at about 10^3 s⁻¹ if the product of another path (O–H* + MoO₂Cl₂ → O–MoOCl₂(OH)*), which can fall back, is used up at once. On oxidised W that reaction may have an easier way than the one that is given, so the rate may be too low. On HfO₂ the precursor is taken up by reacting (O–H* + MoO₂Cl₂ → O–MoO₂Cl* + HCl), at very roughly 10^4 s⁻¹. On HfO₂ the top is approximate, so the rate is rough. Its calculated uptake is at least tenfold faster on HfO₂ by r²SCAN+rVV10, rev-vdW-DF2, optB88-vdW and ωB97M-V, but left undecided between the two by HSE06-D3(BJ). It's over 1 s⁻¹ on both by r²SCAN+rVV10, optB88-vdW, HSE06-D3(BJ) and ωB97M-V."}}}